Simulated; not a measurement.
{"formula": "C14H18Cl2N2Pd", "space_group": "P-1", "property": "band gap", "method": {"name": "HSE06, without phonons or spin–orbit coupling, but for the values that name the coupling", "program": "dft", "known_error": "In our tests on crystals of molecules or rare-gas atoms, HSE06's gap was 2 to 4.6 eV narrower than our G₀W₀'s and 3.8 narrower than one measured band gap, though 0.3 above one edge of absorption."}, "notes": ["If this gap lies between the filled and the empty d levels of Pd, excitations within that shell can absorb light far below it.", "Coordinates of k are in the reciprocal axes of the conventional cell."], "structure": {"cell": {"a": 7.21, "b": 7.012, "c": 8.383, "alpha": 98.19, "beta": 114.31, "gamma": 104.06}, "sites": [["N", "2i", 0.1715, 0.1453, 0.8868], ["H", "2i", 0.1185, 0.3165, 0.5234], ["H", "2i", 0.204, 0.6314, 0.5042], ["H", "2i", 0.2021, 0.7868, 0.2521], ["H", "2i", 0.2352, 1.0243, 0.3792], ["H", "2i", 0.2335, 0.8682, 0.6348], ["H", "2i", 0.3093, 0.6803, 0.0229], ["H", "2i", 0.4406, 0.842, 0.5816], ["H", "2i", 0.4528, 0.1512, 0.0988], ["H", "2i", 0.4826, 0.5951, 0.3195], ["Pd", "1a", 0, 0, 0], ["C", "2i", 0.0743, 0.1923, 0.7291], ["C", "2i", 0.1657, 0.8593, 0.3552], ["C", "2i", 0.1978, 0.2843, 0.6523], ["C", "2i", 0.2659, 0.7967, 0.5291], ["C", "2i", 0.3865, 0.1906, 0.9714], ["C", "2i", 0.42, 0.3302, 0.7384], ["C", "2i", 0.4828, 0.7166, 0.0981], ["Cl", "2i", 0.0757, 0.312, 0.1919]], "relaxed_in": "r²SCAN+rVV10", "starting_structure": "a measured one from the Crystallography Open Database"}, "values": {"band_gap_eV": 4.11, "gap_type": "direct", "valence_top_at": "zone-boundary point k = (−0.5, 0.5, 0.5)", "conduction_bottom_at": "zone-boundary point k = (−0.5, 0.5, 0.5)", "least_direct_gap_eV": 4.11, "band_gap_with_spin_orbit_eV": 4.07}, "ground_state": {"method": "r²SCAN+rVV10", "program": "dft", "energy_above_hull_meV_per_atom": 161, "band_gap_eV": 2.76, "magnetic_order": "none"}, "notes_on_the_results": {"notes": ["The gap with spin–orbit coupling is HSE06's, less the 0.04 eV that the coupling takes from the gap in r²SCAN on this structure.", "The remaining notes are on the crystal's structure and ground state.", "Its volume ends 7% smaller and its cell's b ends 7% shorter than in the measured structure from which it began. The calculation leaves out thermal and zero-point expansion."]}, "run_times": {"this_property": ["HSE06 single point with band energies (37 atoms, 36 k-points, bands at 7 k-points): 30 s on 16 vCPUs (AMD EPYC).", "r²SCAN single point, 2 runs (37 atoms): 12 s (36 k-points) and 18 s (120 k-points) on 16 vCPUs (Intel Xeon).", "r²SCAN single point with band energies, 2 runs (37 atoms, 36 k-points): 9 s (bands at 68 k-points) and 30 s (bands at 106 k-points) on 16 vCPUs.", "r²SCAN+SOC single point with band energies (37 atoms, 36 k-points, with a search for the band edges over many further k-points): 17 s on 16 vCPUs (AMD EPYC).", "Together these used 31 vCPU-minutes.", "Of these, the runs added for a study of the band edges with spin–orbit coupling (methods run: r²SCAN, r²SCAN+SOC) used 23 vCPU-minutes.", "A calculation may also rest on runs that weren't added for it."]}}